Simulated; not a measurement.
{"formula": "Mg2Au2Zn", "space_group": "P4/mbm", "property": "electric field gradients and quadrupole couplings", "method": {"name": "r²SCAN", "program": "dft", "known_error": "These runs use's own PAW data, which differ from the ground state's."}, "notes": ["The gradients are for atoms at rest. Vzz is the tensor's principal value of largest size. A coupling is the size of eQVzz/h, for the isotope's tabulated quadrupole moment Q (Stone, IAEA, INDC(NDS)-0833, 2021).", "Spin–orbit coupling is left out, which can move the gradients at and beside Au. In our tests it moved some heavy elements' by next to nothing, and Bi's in Bi₂Se₃ by over half."], "caution": "Some of these results are doubtful; see the notes after them.", "structure": {"cell": {"a": 7.045, "c": 3.69}, "sites": [["Mg", "4g", 0.1561, 0.6561, 0], ["Au", "4h", 0.3534, 0.8534, 0.5], ["Zn", "2b", 0, 0, 0.5]], "relaxed_in": "r²SCAN", "starting_structure": "a calculated one from the Alexandria database"}, "values": {"sites": {"Mg": {"Vzz_1e21_V_per_m2": 1.32, "asymmetry": 0.37, "isotope": "25Mg", "quadrupole_coupling_size_MHz": 6.35, "highest_NQR_line_MHz": 1.86}, "Au": {"Vzz_1e21_V_per_m2": 6.53, "asymmetry": 0.32, "Vzz_axis": "along c", "isotope": "197Au", "quadrupole_coupling_size_MHz": 86.4, "highest_NQR_line_MHz": 43.9}, "Zn": {"Vzz_1e21_V_per_m2": 8.14, "asymmetry": 0.0, "isotope": "67Zn", "quadrupole_coupling_size_MHz": 24.0, "highest_NQR_line_MHz": 7.2}}}, "ground_state": {"method": "r²SCAN", "program": "dft", "energy_above_hull_meV_per_atom": 63, "magnetic_order": "none"}, "notes_on_the_results": {"notes": ["By Löwdin's projections in the DFT code, Au's d orbitals hold 9.83 electrons, and dxy + dx²−y² − (dxz + dyz)/2 − dz² is −0.01, with z along the axis of Vzz. These counts move charge from anions to cations, so they compare only between sites with like neighbours, and to about 0.03 electron. A positive imbalance makes Vzz more positive, but uneven p orbitals, which aren't counted, often outweigh it.", "The gradient at Au is less sure than the known error says. Those of linear gold(I) were 11 to 38% too small, and those of square-planar gold(III) up to 1.9 mm/s off, most of all where the measured one is near zero.", "At Mg and Zn, a coarser mesh of k-points may change the gradient by up to a quarter, or by 0.04 × 10²¹ V/m² where it is small."]}, "run_times": {"this_property": ["r²SCAN single point with electric field gradients (10 atoms, 2,156 k-points): 51 s on 4 vCPUs (Intel Xeon).", "r²SCAN single point with electric field gradients on a coarser k-mesh as a check (10 atoms, 1,078 k-points): 22 s on 4 vCPUs (Intel Xeon).", "r²SCAN single point (10 atoms, 450 k-points): 35 s on 4 vCPUs (Intel Xeon).", "Together these used 7.2 vCPU-minutes."]}}